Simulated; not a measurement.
{"fragment": "CNH2", "formula": "CH2N", "face": "C54-TiSi₂(111)", "about": "Part of a network of reactions for the thermal atomic layer deposition of TiSi2 on itself. The slab was cut from the crystal at rev-vdW-DF2's lattice (a = 4.805, b = 8.267, c = 8.541 Å), and is 6.9 Å thick, with its lowest 42% of atoms held and Si outermost. In rev-vdW-DF2 it had the lowest surface energy of 26 endings of 9 low-index faces that aren't polar, each in its smallest cell, at chemical potentials midway between those of the film's equilibria with its two neighbouring solids. In rev-vdW-DF2's tests of this slab with Cl, CO and an adatom, a finer k-mesh than the energies' moved an energy of adsorption by up to 0.01 eV (1.1%), a wider cell (where the site was the same) by 0.006 eV (0.5%), and more held layers by 0.04 eV (3.5%), where the percentages are of those energies' mean size. The film is taken to be this form of the crystal, though it may grow in another, or be amorphous.", "method": "Plane-wave PAW DFT. rev-vdW-DF2 made the structures and vibrations, from starts that learned potentials proposed, and r²SCAN+rVV10, optB88-vdW and RPBE are single points on those structures. optB88-vdW is close kin to rev-vdW-DF2, so their agreement shows little, and RPBE has no dispersion, so it binds large fragments too weakly. A star marks what is adsorbed. Each fragment is alone in its cell on a clean face, where a film that grows is crowded and rough. Energies are electronic, with no zero-point energy unless they say so. The slab is Ti24Si48, with its lowest 30 atoms held, in a cell of 1.36 nm² by 22.5 Å, with a dipole correction. Its k-mesh is 2×2 shifted for structures and 3×3 for energies, which are extrapolated from a Gaussian smearing of 0.2 eV. Each energy had a search for lower electronic states. rev-vdW-DF2's also tested for a magnet, and the other methods have spin only where it found one. Free molecules and solids were relaxed in rev-vdW-DF2 too, in cells and meshes of their own, and each method has one cutoff for them and the slab. Atoms count as bonded within 1.22 times the sum of their covalent radii plus 0.1 Å, and hollows of different stacking aren't told apart. Wavenumbers are with the slab held still, so by the reduced mass the stretch of a bond to one of its atoms is too low, by up to about half where that atom is much the lighter.", "search": "The learned potential PET-MAD relaxed 40 starts, which were made by docking it at random sites. It then tried 16 changes to the lowest. Another learned potential relaxed 96 more starts. DFT relaxed 5 of the proposed structures.", "known_errors": ["Against 9 binding energies of H, O and small molecules on Ru, Rh and Ir, derived from measurements, the mean absolute error was 0.33 eV (29% of the mean size) in rev-vdW-DF2, 0.49 (43%) in r²SCAN+rVV10, 0.33 (29%) in optB88-vdW and 0.29 (25%) in RPBE. In rev-vdW-DF2, all of them were too strong. RPBE's error is mostly that of NH₃ and two alkanes, which it binds too weakly or not at all. In rev-vdW-DF2, 7 differences between them of over 0.2 eV (0.61 on average) were 25% off, and 100% had the right sign. So rev-vdW-DF2 missed our pass mark (0.2 eV and 25%, with differences under 50% off and 85% right in sign). Trends between faces are barely tested. No measured case had a halogen, a precursor or a large ligand, or was on Mo or a compound.", "A random 75 early fragments were searched again, about three times as hard and from another seed. In rev-vdW-DF2 that found a state over 0.1 eV lower (3% of a mean formation energy) in 6 of them, by at most 0.8 eV. The larger ones among them had had about 50 to 65 starts on PET-MAD, where later ones have 112."], "formation_energy_eV": {"reaction": "CH4(g) + NH3(g) → CNH2* + 2.5 H2(g)", "rev-vdW-DF2": 1.78, "r²SCAN+rVV10": 2.05, "optB88-vdW": 1.81, "RPBE": 2.55, "range": "0.77 eV, 38% of their mean size (0.27 eV without RPBE)", "signs": "agree"}, "in_rev-vdW-DF2": {"bonded": "C to 2 Si and 2 Ti; N to 1 Si", "bonds_to_the_slab_Å": {"C1–Si(s)": [1.87, 1.96], "C1–Ti(s)": [2.16, 2.23], "N2–Si(s)": [2.06]}, "own_bonds_Å": {"C1–N2": 1.47, "N2–H3": 1.02, "N2–H4": 1.03}, "bader_charge_e": -1.76, "bader_charges_e": {"C1": -1.4, "N2": -1.12, "H3": 0.38, "H4": 0.38}, "work_function_eV": {"clean": 4.68, "with_it": 4.2}, "d_band_centre_of_the_bonded_atoms_when_clean_eV": 1.08, "largest_move_of_a_slab_atom_Å": 0.3, "wavenumbers_cm-1": "154 224 326 372 613 621 827 1028 1084 1541 3276 3391", "poses_and_their_eV_above_it_on_the_structures_mesh": [["C to 2 Si and 1 Ti; N to 1 Ti", 0.0], ["C to 2 Si and 2 Ti; N to 1 Si", 0.0], ["C to 1 Si and 1 Ti", 0.13], ["C to 2 Si and 1 Ti", 0.25]], "structure_Å": "C1 0.00 0.00 0.12; N2 0.23 0.47 1.50; H3 -0.39 0.08 2.21; H4 1.22 0.46 1.79; Ti(s) 1.15 0.63 -1.68; Ti(s) -1.85 -0.10 -0.98; Si(s) 0.15 -1.69 -0.66; Si(s) -0.45 1.91 0.18"}, "run_times": ["a search for a fragment's poses with the learned potential PET-MAD (76 atoms): 177 s on 16 vCPUs (AMD EPYC).", "relaxations with a learned potential, and not DFT (76 atoms): 15 s on one shared H100.", "rev-vdW-DF2 relaxation of a slab, 6 runs (72 to 76 atoms): 25 to 128 s each on 16 vCPUs (AMD EPYC, Intel Xeon).", "rev-vdW-DF2 single point on a slab, with a search for lower electronic states, 4 runs (72 to 76 atoms): 15 to 225 s each on 16 vCPUs (AMD EPYC).", "r²SCAN+rVV10 single point on a slab, with a search for lower electronic states, 2 runs (72 to 76 atoms): 68 to 99 s each on 16 vCPUs (AMD EPYC).", "optB88-vdW single point on a slab, with a search for lower electronic states, 2 runs (72 to 76 atoms): 23 to 46 s each on 16 vCPUs (AMD EPYC).", "RPBE single point on a slab, with a search for lower electronic states, 2 runs (72 to 76 atoms): 31 to 34 s each on 16 vCPUs (AMD EPYC).", "rev-vdW-DF2 force constants of an adsorbate by finite differences in the DFT code (76 atoms): 363 s on 16 vCPUs (AMD EPYC)."]}